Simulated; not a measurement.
{"formula": "Ba2MnZn2As2O2", "space_group": "I4/mmm", "property": "thermal expansion", "method": {"name": "the quasi-harmonic approximation to first order (Grüneisen's relation), by finite displacements in r²SCAN", "program": "The DFT code for the forces and stresses, with our own scripts for the phonons and their sums", "known_error": "In our test of r²SCAN on 24 metals, mostly elements, the mean coefficient near 300 K was typically 10% from the measured one, and nine in ten were within 27%, while along an axis r²SCAN and PBEsol differed by up to 7 × 10⁻⁶/K in seven metals, and by 17 in a layered one."}, "notes": ["The phonons are frozen waves at 3 special wavevectors, in supercells of up to 36 atoms, with the crystal pulled and pushed by up to 0.8%.", "The modes and the stiffness are kept as at 0 K, so above 300 K a real crystal's coefficient usually rises further than these do.", "The full quasi-harmonic approximation, which lets the crystal soften as it swells, is no surer than the first order. Here the full approximation takes each frequency as a straight line in the strain. In our test on seven cubic crystals, a fifth to a third of its rise over the first-order value came from that simplification.", "In our test, a finer set of wavevectors typically moved the Grüneisen parameter of a group of modes by under 0.1, but by up to 0.4, and its mean frequency by up to 6%.", "The listed modes are at the volume of 0 K, and their Grüneisen parameters are for pressure from all sides. A single mode's is less sure than a group's, above all at a low frequency.", "In a metal the axes are much less sure than their mean.", "Left out are defects, melting and other changes of phase, and any anharmonicity beyond the modes' shift with strain.", "The spins are held in their order of 0 K at every temperature, so the change of volume as that order is lost, as in Invar, is left out too, as is their heat capacity.", "Heat's excitation of an ion's low-lying d or f levels isn't calculated, so where such levels are unequally filled the axes can be far off.", "In our test of r²SCAN on magnetic metals, the mean coefficient was 1% too high for Fe, 18% too high for Co, 19% too low for Ni (against values from memory), and 2.4 times the measured one for Cr, which is near its Néel point.", "A mean coefficient is over the directions, and at one temperature unless a range is named. The bulk moduli are Reuss's bound. Those at 0 and 300 K are the static lattice's at those temperatures' volumes, so they have only the softening that comes from swelling. The modes are grouped by frequency, and their Grüneisen parameters are weighted by heat capacity. Those, the thermal pressures and any compliances are at the volume of 0 K with zero-point motion, and the mean coefficient is the thermal pressure over three times the modulus there.", "Wavevectors q are in the reciprocal axes of the conventional cell.", "The remaining notes are on the crystal's structure and ground state.", "r²SCAN can give a metal moments that are too large, or that the real one lacks, and can choose the wrong order."], "caution": "Some of these results are doubtful; see the notes after them.", "structure": {"cell": {"a": 4.223, "c": 19.507}, "sites": [["Ba", "4e", 0, 0, 0.4089], ["Mn", "2a", 0, 0, 0], ["Zn", "4d", 0, 0.5, 0.25], ["As", "4e", 0, 0, 0.1751], ["O", "4c", 0, 0.5, 0]], "relaxed_in": "r²SCAN", "starting_structure": "a calculated one from the Materials Project"}, "values": {"mean_linear_expansion_at_300_K_1e-6_per_K": 15.8, "expansion_by_axis_at_300_K_1e-6_per_K": {"a": 13.9, "b": 13.9, "c": 19.8}, "thermal_pressure_by_axis_at_300_K_MPa_per_K": {"a": 3.5, "b": 3.5, "c": 2.6}, "compliances_at_0_K_per_TPa": {"S11 + S12": 6.1, "S13": -2.94, "S33": 15.6}, "mean_linear_expansion_by_temperature_1e-6_per_K": {"100 K": 11.5, "200 K": 15.0, "300 K": 15.8, "400 K": 16.2, "500 K": 16.3, "700 K": 16.4, "1000 K": null, "1300 K": null}, "mean_linear_expansion_from_300_to_1000_K_1e-6_per_K": null, "fully_quasi_harmonic_expansion_at_300_K_1e-6_per_K": 18.0, "electrons_part_of_expansion_1e-6_per_K": -0.1, "mean_gruneisen_parameter_at_300_K": 1.48, "mean_frequency_by_third_of_the_modes_cm-1": {"lowest": 81, "middle": 150, "highest": 272}, "gruneisen_parameter_by_third_of_the_modes": {"lowest": 1.6, "middle": 1.7, "highest": 1.1}, "part_of_mean_expansion_by_third_of_the_modes_1e-6_per_K": {"lowest": 6.0, "middle": 6.2, "highest": 3.7}, "thermal_pressure_at_300_K_MPa_per_K": 3.0, "zero_point_swelling_percent_of_volume": 0.54, "volume_at_300_K_Å3_per_atom": 19.64, "density_at_300_K_g_per_cm3": 6.03, "static_bulk_modulus_GPa": 64, "bulk_modulus_at_0_K_GPa": 62, "bulk_modulus_at_300_K_GPa": 60, "heat_capacity_at_constant_pressure_at_300_K_J_per_K_mol_atoms": 23.9, "specific_heat_at_300_K_J_per_g_K": 0.335, "calculated_wavevectors": [{"at": "q = (0, 0, 1/2)", "percent_of_zone": 25.0, "modes_as_cm-1_and_gruneisen_parameter": [[23, 2.2], [23, 2.2], [28, 2.1], [62, 2.1], [62, 2.1], [66, 2.0], [87, 2.1], [87, 2.1], [100, 1.7], [100, 1.7], [122, 1.0], [126, 1.8], [137, 1.2], [154, 1.6], [154, 1.6], [156, 1.4], [156, 1.4], [183, 0.92], [184, 1.85], [184, 1.85], [209, 2.51], [214, 0.66], [266, 2.01], [266, 2.01], [335, 0.59], [389, 1.03], [389, 1.03]]}, {"at": "q = (1/2, 0, 0)", "percent_of_zone": 50.0, "modes_as_cm-1_and_gruneisen_parameter": [[51, -0.5], [75, 1.8], [82, 0.7], [83, 1.5], [83, 1.5], [86, 2.2], [90, 1.9], [96, 1.3], [108, 1.5], [122, 1.4], [123, 1.3], [132, 1.6], [139, 1.9], [165, 1.2], [170, 1.76], [173, 1.29], [183, 1.34], [185, 1.3], [185, 1.2], [187, 1.16], [227, 1.46], [249, 0.89], [259, 1.05], [302, 1.07], [326, -0.41], [357, 1.53], [368, 0.66]]}, {"at": "q = (1/2, 1/2, 1/2)", "percent_of_zone": 25.0, "modes_as_cm-1_and_gruneisen_parameter": [[81, 2.3], [90, 1.4], [90, 1.4], [98, 1.8], [98, 1.8], [105, 1.5], [105, 1.5], [106, 1.9], [106, 1.8], [112, 0.8], [121, 0.6], [123, 0.9], [128, 13.0], [129, 0.3], [178, 1.73], [178, 1.73], [178, 1.31], [178, 1.31], [196, 1.29], [200, 1.2], [204, 2.27], [228, 1.37], [228, 1.37], [254, 0.97], [254, 0.97], [408, 0.71], [441, 0.11]]}]}, "ground_state": {"method": "r²SCAN", "program": "dft", "energy_above_hull_meV_per_atom": 6, "magnetic_order": "antiferromagnetic", "kind_of_order_is_decided_in_this_method": false}, "notes_on_the_results": {"notes": ["The wavevectors were chosen by the learned potential PET-OMat, which gives 18.9 × 10⁻⁶/K for the mean coefficient at 300 K, on a structure that the potential relaxed and DFT didn't. In our tests such a set typically missed a denser one's mean coefficient by 1%, and one time in ten by 4%, and an axis by three times as much.", "By 1000 K its length along an axis has changed by over 1.7%, beyond which this first-order theory isn't trusted. At face value, and if the crystal stays solid, its mean coefficients in 10⁻⁶/K are 16.4 at 1000 K, 16.3 at 1300 K and an average of 16.3 from 300 to 1000 K, none of which is counted as a result.", "Modes with a negative Grüneisen parameter cancel 1% of what the rest adds to the mean coefficient.", "In DFT the crystal has no imaginary mode at the wavevectors that were calculated for these numbers, near the volume that zero-point motion gives it. The electrons are smeared by 0.25 eV, which can hide an instability that comes from states near the Fermi level. The crystal is stable throughout the zone in the learned potential PET-OMat, on a structure that the potential relaxed and DFT didn't.", "A separate calculation of its harmonic spectrum, by frozen waves, found no imaginary mode at its own wavevectors.", "The remaining notes are on the crystal's structure and ground state.", "The magnetic order is undecided, since the lowest states are too close to rank with confidence."]}, "run_times": {"this_property": ["The learned potential PET-OMat, relaxation, and quasi-harmonic phonons in supercells (9-atom unit cell): 73 s on 4 vCPUs (AMD EPYC).", "r²SCAN single point, 62 runs (spin-polarised): from 20 s (18 atoms, 200 k-points) to 4.1 min (36 atoms, 48 k-points) on 16 vCPUs, summing to 1.7 h.", "Together these used 28 vCPU-hours."]}}